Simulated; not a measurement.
{"formula": "Cu2ZnGeSe2S2", "space_group": "Pmn2_1", "property": "point defect", "of": {"defect": "Cr on Zn's site"}, "method": {"name": "HSE06 supercell at one k-point, with the atoms held where r²SCAN left them after a search in PBEsol, and corrected for its size", "program": "VASP 6.6.1, with our DFT code for the band gap and the permittivities, and pydefect 0.10.1 for the correction", "known_error": "Twelve levels of V to Ni in five semiconductors, none an oxide or halide, lay 0.2 eV too near the valence band on average and up to 0.75."}, "notes": ["Charges from +4 to −2 were calculated, in a supercell of 64 atoms whose images lie 12.0 Å apart. There, at one mean-value k-point, away from Γ, VASP relaxed 39 defect structures with PBEsol, and then, with r²SCAN, the best at each charge that the defect held. A relaxation stops, often at its first step in the second functional, once it is predicted to gain under 4 meV more in the first or 8 meV in the second, and that gain is counted. One that runs out of steps may have up to 50 meV left. The size correction (after Kumagai and Oba) uses a static permittivity of 10.4 to 11.2 by axis.", "VASP then ran HSE06 on four of the defect's structures and on the perfect cell, with the atoms held. Those are the states that were stable in r²SCAN or might become so, with any other spin that lay lowest in PBEsol but that neither of the two could hold, and the hybrid hasn't tested any other charge. The valence-band top is the perfect cell's highest level, moved by r²SCAN's step from its k-point to the true top, and the gap of 1.5 eV is HSE06's by our DFT code.", "Where Cr has a partly filled d or f shell, its levels are less sure, since its structures and spins come from semilocal functionals, and a hybrid too can misplace such a shell.", "Only the nearest neighbours are listed, so longer bonds may be left out.", "The remaining notes are on the crystal's structure and ground state.", "r²SCAN puts Cu's and Ag's filled d levels too high, so such a compound's gap is typically 0.6 to 1.1 eV too narrow, and can close."], "caution": "Some of these results are doubtful; see the notes after them.", "values": {"host_band_gap_eV": 1.45, "stable_charges": [1, 0, -1], "transition_levels": [{"charges": "+1/0", "above_valence_band_eV": 0.04, "below_conduction_band_eV": 1.41}, {"charges": "0/-1", "above_valence_band_eV": 1.28, "below_conduction_band_eV": 0.17}]}, "structure": {"cell": {"a": 7.672, "b": 6.646, "c": 6.309}, "sites": [["Cu", "4b", 0.249, 0.1895, 0], ["Zn", "2a", 0, 0.3541, 0.485], ["Ge", "2a", 0, 0.6616, 0.9889], ["Se", "4b", 0.2479, 0.8385, 0.1195], ["S", "2a", 0, 0.3431, 0.1126], ["S", "2a", 0, 0.6768, 0.6288]], "relaxed_in": "r²SCAN", "starting_structure": "a calculated one from the Materials Project"}, "ground_state": {"method": "r²SCAN", "program": "our DFT code", "energy_above_hull_meV_per_atom": 7, "magnetic_order": "none"}, "notes_on_the_results": {"notes": ["As the Fermi level rises through the gap, the defect's charge goes from +1 to 0, then −1. (+1/0) lies 0.04 eV above the valence-band top and 1.41 eV below the conduction-band bottom. (0/−1) lies 1.28 eV above the valence-band top and 0.17 eV below the conduction-band bottom.", "Counting from the valence-band top, the study from r²SCAN's energies, in the same gap, has (+1/0) at 0.60 eV; (0/−1) at 1.25 eV.", "At a charge of +1, with three unpaired electrons and 82% of the atoms' spin on one Cr, it has 2 S at 2.32 to 2.37 Å and 2 Se at 2.50 Å, where Zn had 2 S at 2.34 Å and 2 Se at 2.47 Å. At a charge of 0, with four unpaired electrons and 94% of the atoms' spin on one Cr, it has 2 S at 2.39 Å and 2 Se at 2.53 Å, where Zn had 2 S at 2.34 Å and 2 Se at 2.47 Å. At a charge of −1, with five unpaired electrons and 91% of the atoms' spin on one Cr, it has 2 S at 2.39 Å and 2 Se at 2.57 Å, where Zn had 2 S at 2.34 Å and 2 Se at 2.47 Å.", "In HSE06 some of the charge is in a band at a charge of +2, so that state is left out.", "The level (+1/0) lies so near the valence-band top that the charge +1 may not be stable.", "The remaining notes are on the crystal's structure and ground state.", "Learned potentials relaxed some other structures of this formula and put them higher, and DFT didn't calculate them, so one may still be lower."]}, "run_times": {"this_property": ["Our DFT code, r²SCAN single point (16 atoms, 36 k-points): 24 s on 4 vCPUs (Intel Xeon Platinum 8488C).", "Our DFT code, HSE06 single point (16 atoms, 54 k-points): 2.1 min on 16 vCPUs (Intel Xeon).", "Our DFT code, r²SCAN single point with band energies (16 atoms, 64 k-points, bands at 4 k-points): 47 s on 4 vCPUs (Intel Xeon Platinum 8259CL).", "Our DFT code, r²SCAN DFPT Γ-point phonons, permittivity and Born charges with their ground state (16 atoms, 120 k-points, further k-points of its own for the field's response): 3.0 min on 16 vCPUs (AMD EPYC).", "pydefect, finite-size charge corrections, 40 runs: 1 to 3 s each on 4 vCPUs (AMD EPYC), summing to 85 s.", "Its runs, timed or not, include those on the perfect crystal, and the semilocal search for the defect's structures."]}}